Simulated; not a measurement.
{"formula": "W4Fe2C", "space_group": "Fd-3m", "property": "relaxed structure and formation energy", "method": {"name": "r²SCAN", "program": "our DFT code", "known_error": "On magnetic metals in our tests, it missed measured formation enthalpies by 0.08 eV per atom and volumes by 2% on average. Its competing phases and elements may have used any of our builds. Put on one zero, their energies agreed within 0.13 meV per atom in nine of ten, but about one magnetic run in fifty ended in another state."}, "notes": ["A learned potential took the relaxation's first steps, and DFT finished it. No distortion of lower symmetry was looked for, except any that an order of spins or orbitals brings, so the crystal may be unstable against one.", "The values with spin–orbit coupling rest on a further run, with no atom moved and the spins started along c. All the others leave it out. In our tests on six compounds, our DFT code and VASP differed by 0.01 eV per atom on average in the coupling's effect on the formation energy.", "The hull is built from a list of measured and predicted phases of these elements, in the same method. Most of those were relaxed by a learned potential and then loosely by DFT, which in a few left the potential's cell as it was.", "In our tests the cohesive energies of 22 transition metals missed by 0.4 eV per atom on average, and a compound carries its elements' errors in proportion.", "The states at the Fermi level are averaged over about 0.1 eV.", "A label such as W1 counts that element's sites, in the structure's order.", "Our list of phases has no other structure of this formula, so none was compared.", "r²SCAN puts the magnetic metals Cr, Fe and Co too low in energy beside many of their compounds, so one that has been made can seem unstable, most of all where that element is among its competing phases. In our tests, the formation energies of CoSb, Co₂P, Zr₂Co, HfCo₂, FeGe, FeSi and Cr₃Si lay about 0.1 to 0.2 eV per atom above measured ones, but those of Pt's alloys with Cr or Fe (CrPt₃, FePt, FePt₃ and Fe₃Pt) lay about as far below.", "r²SCAN can give a metal moments that are too large, or that the real one lacks, and can choose the wrong order."], "structure": {"origin_choice": 2, "cell": {"a": 11.34}, "sites": [["W", "16c", 0, 0, 0], ["W", "48f", 0.4338, 0.125, 0.125], ["Fe", "32e", 0.2092, 0.2092, 0.2092], ["C", "16d", 0.5, 0.5, 0.5]], "relaxed_in": "r²SCAN", "before_relaxation": {"source": "a guess, made by putting other elements into another crystal's structure, and relaxing or resizing it with learned potentials", "space_group": "Fd-3m", "origin_choice": 2, "cell": {"a": 11.329}, "sites": [["W", "16c", 0, 0, 0], ["W", "48f", 0.4346, 0.125, 0.125], ["Fe", "32e", 0.2081, 0.2081, 0.2081], ["C", "16d", 0.5, 0.5, 0.5]]}}, "values": {"formation_energy_eV_per_atom": 0.056, "energy_above_hull_meV_per_atom": 107, "cohesive_energy_eV_per_atom": 6.92, "band_gap_eV": 0.0, "states_at_fermi_level_per_eV_per_atom": 0.55, "unenhanced_sommerfeld_coefficient_mJ_per_K2_per_mol_of_atoms": 1.31, "density_g_per_cm3": 15.65, "volume_Å3_per_atom": 13.02, "magnetic_order": "ferromagnetic", "kind_of_order_is_decided_in_this_method": true, "net_moment_μB_per_formula_unit": 4.22, "formation_energy_with_spin_orbit_eV_per_atom": 0.069, "band_gap_with_spin_orbit_eV": 0.0, "states_at_fermi_level_with_spin_orbit_per_eV_per_atom": 0.58, "dimensions_of_bonding": 3, "is_polar": false, "nearest_neighbours_Å": {"W–C": 2.14, "W–Fe": 2.46}, "neighbours": {"W1": "6 Fe at 2.46 Å and 6 W at 2.89 Å [icosahedron]", "W2": "2 C at 2.14 Å (139° apart), 4 Fe (2 at 2.67 and 2 at 2.88 Å) and 10 W (2 at 2.89, 4 at 2.99 and 4 at 3.07 Å)", "Fe": "9 W (3 at 2.46, 3 at 2.67 and 3 at 2.88 Å) and 3 Fe at 2.70 Å [icosahedron]", "C": "6 W at 2.14 Å [CW₆ octahedron]"}, "lowest_mixture_of_other_formulas": [{"formula": "W", "share_of_atoms": 0.429}, {"formula": "WC", "space_group": "P-6m2", "share_of_atoms": 0.286, "formation_energy_eV_per_atom": -0.177, "structure_is_from": "the Materials Project"}, {"formula": "Fe", "share_of_atoms": 0.286}], "energy_above_that_mixture_meV_per_atom": 107}, "notes_on_the_results": {"notes": ["The formation energy is relative to bcc W, ferromagnetic bcc Fe and graphite.", "The relaxed crystal is itself among the listed phases, one built by analogy with a form of W₄Ni₂C."]}, "run_times": {"relaxation_and_ground_state": ["The learned potential PET-OMat, first guess at the structure, which DFT may not use (28 atoms): 8 s on 4 vCPUs (AMD EPYC).", "Our DFT code, r²SCAN single point, 2 runs (28 atoms): 18 s (3×3×3 k-mesh, spin-polarised) and 19 s (5×5×5 k-mesh, light settings) on 4 vCPUs (Intel Xeon).", "Our DFT code, r²SCAN single point, 19 runs (spin-polarised): from 8 s (28 atoms, 5×5×5 k-mesh, light settings) to 2.8 min (112 atoms, 32 k-points, light settings) on 16 vCPUs (Intel Xeon), summing to 14 min.", "Our DFT code, r²SCAN relaxation, 3 runs (spin-polarised): from 31 s (28 atoms, 5×5×5 k-mesh, 6 steps) to 2.3 min (56 atoms, 64 k-points, 5 steps) on 16 vCPUs (Intel Xeon), summing to 3.5 min.", "Our DFT code, r²SCAN single point, 2 runs (28 atoms, spin-polarised, light settings): 20 s (108 k-points) and 30 s (5×5×5 k-mesh) on 16 vCPUs (Intel Xeon).", "Our DFT code, r²SCAN single point with band energies (28 atoms, 6×6×6 k-mesh, bands at 29 k-points, spin-polarised): 37 s on 16 vCPUs (Intel Xeon).", "Our DFT code, r²SCAN single point with density of states (28 atoms, 4×4×4 k-mesh, 8×8×8 k-mesh for the density of states, spin-polarised): 30 s on 16 vCPUs (Intel Xeon).", "Our DFT code, r²SCAN+SOC single point with density of states (28 atoms, 4×4×4 k-mesh, 8×8×8 k-mesh for the density of states): 2.8 min on 16 vCPUs (Intel Xeon).", "Together these used 6.1 vCPU-hours."]}}